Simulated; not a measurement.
{"property": "adsorption energy", "adsorbate": "AlEt2Cl", "adsorbate_name": "chlorodiethylaluminium", "adsorbate_formula": "C4H10AlCl", "surface": "α-cristobalite SiO₂(101) with 4.9 single silanols per nm²", "series": ["Adsorption of compounds of Al on α-cristobalite SiO₂(101) with 4.9 single silanols per nm², changing the ligands", "Adsorption of AlEt2Cl on the metals, nitrides and oxides that meet in selective deposition, changing the surface"], "definition": "The energy of the slab with one adsorbate, less those of the relaxed clean slab and the free adsorbate, so that a negative one means binding. It has no zero-point, thermal or spin–orbit term.", "method": "Plane-wave PAW DFT, with a dipole correction and Gaussian smearing of 0.01 eV, extrapolated to none. r²SCAN+rVV10 relaxed the slabs at a cutoff of 570 eV with the Γ point. rev-vdW-DF2, RPBE-D3, HSE06-D3 and ωB97M-V are self-consistent single points on those structures, at 510 eV (570 for ωB97M-V). D3 is the dftd3 library's, with zero damping for RPBE and Becke–Johnson damping for HSE06. The free adsorbate is in a box, at Γ, relaxed from a conformer that the learned potential OrbMol chose. The DFT code's cutoffs are the middle of a smooth edge, and its single points have its search for lower electronic states. The slab's runs have no spin, and that with the adsorbate was tested for a magnetic state.", "slab": "The slab was cut from the bulk crystal, with two sheets of tetrahedra. Its lowest layers are held at the bulk's places, and their cut bonds are capped with H. Its top was annealed with the learned potential PET-MAD-S 1.6, and r²SCAN+rVV10 then chose among several forms. Its cell has 64 O, 32 Si and 16 H, and one adsorbate on one side, which is 0.61 per nm².", "search": "The learned potential PET-MAD with D3 and another learned potential proposed poses from 240 starts and 48 further moves. DFT took a few steps in 10 trials, and went on to relax 4. The search was for the whole molecule, and didn't look for its reactions, whose products may lie much lower. Starts were put in contact, so a barrier may lie between the gas and a structure here.", "known_errors": "Against 14 measured energies of small molecules on hydroxylated silica, r²SCAN+rVV10 failed our check. It missed them by 0.51 eV on average (95% of their mean), mostly binding too strongly, and changes between like cases by 0.30 eV (326%). The other methods' errors in the energies were 83% in rev-vdW-DF2, 78% in RPBE-D3, 101% in HSE06-D3 and 93% in ωB97M-V. All but one of those cases set a powder against the best site of a small patch of glass, which has deep hollows and strained Si. They leave out additions across a Si–O bond, by a rule made after the first results. On quartz, the one crystal, r²SCAN+rVV10's error was 5%. None of those adsorbates had Al or Cl. In 76 adsorptions of molecules on silicon and, less often, its oxide and nitride, mostly weak ones, the mean differences from our values corrected to CCSD(T) were 8% (0.05 eV) for r²SCAN+rVV10, 10% for rev-vdW-DF2, 12% for ωB97M-V, 15% for RPBE-D3 and 17% for HSE06-D3. In 70 random cases, two searches that were at least as thorough as this one differed by over 0.05 eV in five (by up to 1.2 eV, or about 50%), and in a sixth only one of them found a minimum with the molecule whole. So a lower structure is missed in a few per cent or more. In 25 cases, 1.3 to 2 times the area moved the energy by 0.02 eV on average (1%), and 0.19 at most. In 27 cases on nine crystalline faces, a slab half as thick again moved it by 0.01 eV on average (1%) and 0.08 at most, but on rutile TiO₂(110) the thickness moved it by up to 0.3 eV (12%).", "notes": ["The energies count from a single molecule, but its vapour can be largely dimers or larger clusters, from which it would bind less strongly."], "adsorption_energy_eV": {"r²SCAN+rVV10": -1.56, "rev-vdW-DF2": -1.36, "RPBE-D3": -1.23, "HSE06-D3": -1.59, "ωB97M-V": -1.53}, "agreement": "The 5 functionals agree on the sign. They span 0.36 eV, or 23% of r²SCAN+rVV10's value.", "log10_of_the_desorption_rate_per_s": {"about": "Only an estimate, which takes the binding energy for the barrier. Its prefactor of 1e16 per second is assumed, and could be off by two or three powers of ten. Each 0.1 eV of error in the energy is about another, and r²SCAN+rVV10 mostly binds too strongly, so the true rate is probably higher, and may lie outside the range. A reaction may come first.", "150 °C": {"r²SCAN+rVV10": -3, "range_over_the_functionals": [-3, 1]}, "300 °C": {"r²SCAN+rVV10": 2, "range_over_the_functionals": [2, 5]}}, "in_r²SCAN+rVV10": {"geometry": {"about": "A bond here is a distance within 0.4 Å of the sum of two covalent radii, or 0.3 Å with H.", "binding": "Its Al is bonded to 1 O of the surface. It accepts 2 hydrogen bonds.", "bonds_to_the_surface": {"adsorbate Al (which had bonds to 2 C and 1 Cl) to surface O (which had bonds to 1 H and 1 Si)": {"ang": [1.94], "bond_index_ICOBI": [0.38]}}, "hydrogen_bonds_ang": [{"surface O–H···Cl": 2.24}, {"surface O–H···Cl": 2.57}], "height_of_its_lowest_C_over_the_outermost_O_ang": 1.37, "its_most_changed_bonds_free_and_adsorbed_ang": {"Al–Cl": [[2.112, 2.216]], "Al–C": [[1.948, 1.966], [1.949, 1.948]]}, "angles_free_and_adsorbed_deg": {"at its bonded Al": [[117.7, 117.7, 124.7], [111.5, 112.1, 126.0]]}, "largest_move_in_the_slab_but_for_H_ang": {"O": 0.43}, "shortest_distance_to_its_periodic_images_ang": 6.68}, "parts_of_the_energy_eV": {"straining_the_slab": 0.42, "straining_the_adsorbate": 0.34, "joining_the_two_in_those_shapes": -2.32}, "rVV10's_term_within_the_whole_eV": -0.36, "bader_charges_e": {"net_on_the_adsorbate's_atoms": 0.07, "at_its_closest_bonds_before_and_after": {"adsorbate Al (which had bonds to 2 C and 1 Cl)": [2.34, 2.41], "surface O (which had bonds to 1 H and 1 Si)": [-1.45, -1.54]}}, "dipole_of_the_free_adsorbate_debye": 2.09, "shift_of_the_vacuum_level_on_adsorption_eV": 0.22, "other_relaxed_structures": [{"binding": "Its Al is bonded to 1 O of the surface. It accepts 2 hydrogen bonds.", "closest_bonds": ["adsorbate Al (which had bonds to 2 C and 1 Cl) to surface O (which had bonds to 1 H and 1 Si), 1.95 Å"], "energy_from_the_same_zero_eV": -1.53}], "structure": {"about": "In Å, from the slab's nearest atom, with z along the outward normal.", "cell_ang": [[12.857, 0.0, 0.0], [-2.052, 12.692, 0.0], [0.0, 0.0, 29.0]], "adsorbate": ["Al 2.86 -2.69 1.17", "C 2.62 0.24 0.82", "C 1.80 -1.05 0.97", "H 3.26 0.40 1.69", "H 2.01 1.14 0.71", "H 3.28 0.21 -0.05", "H 1.19 -1.25 0.08", "H 1.10 -0.97 1.81", "C 5.22 -4.21 2.00", "C 4.47 -2.90 2.25", "H 4.60 -5.08 2.24", "H 5.52 -4.32 0.95", "H 6.13 -4.30 2.59", "H 5.14 -2.05 2.05", "H 4.22 -2.81 3.32", "Cl 1.59 -4.51 1.26"], "nearest_atoms_of_the_slab": ["H 0.00 0.00 0.00", "O 3.47 -3.00 -0.65", "H 0.14 -3.59 -0.18", "H 3.57 -3.97 -0.80", "O -0.24 -3.07 -0.91", "H 2.89 -6.07 -0.30", "O -0.62 0.56 -0.48", "O 2.24 -1.31 -2.34", "O 7.18 -5.95 -0.50", "O 4.83 -1.11 -1.93", "O 1.06 2.14 -1.89", "Si 3.60 -2.12 -2.07", "H 6.91 -6.87 -0.44", "O 3.47 -5.91 -1.06", "O 5.92 -4.45 -2.32", "O 3.57 2.34 -2.62", "Si -0.21 1.14 -1.94", "O 0.07 -0.04 -3.02", "Si 1.03 -1.26 -3.43", "Si 7.28 -5.27 -1.95", "O 5.92 1.28 -2.44", "Si -0.34 -3.74 -2.38", "Si 5.12 2.68 -2.36", "Si 5.87 -0.27 -2.87", "O 5.30 3.38 -0.91"]}}, "orbital_levels_from_the_vacuum_eV": {"about": "A thin slab's edges differ from a thick crystal's, and may be those of either face. An empty level within 1.2 eV of the vacuum is left out.", "r²SCAN+rVV10": {"clean_slab_over_the_whole_zone": {"highest_filled": -8.31, "lowest_empty": -1.59}, "free_adsorbate": {"highest_filled": -6.32}, "with_the_adsorbate_on_the_mesh": {"highest_filled": -6.16, "lowest_empty": -1.72, "shares_of_those_on_the_adsorbate": [0.97, 0.06]}}, "HSE06": {"clean_slab_over_the_whole_zone": {"highest_filled": -9.17, "lowest_empty": -1.4}, "free_adsorbate": {"highest_filled": -6.94}, "with_the_adsorbate_on_the_mesh": {"highest_filled": -6.77, "lowest_empty": -1.49, "shares_of_those_on_the_adsorbate": [0.97, 0.1]}}}, "runs_below": "They are those on the slab with its adsorbate, and any that ran out of memory. The references' had like inputs, and are left out with their warnings. The first steps were stopped after six on purpose, which the DFT code can call a failure.", "run_times": ["relaxations with a learned potential, and not DFT (128 atoms): 30 s on one shared H100.", "search for poses with the learned potential PET-MAD-S 1.6.0 and D3 (128 atoms): 1,415 s on 16 vCPUs (Intel Xeon).", "r²SCAN+rVV10 first steps from several poses in the DFT code, 3 runs (128 atoms): 266 to 486 s each on 8 vCPUs (AMD EPYC).", "r²SCAN+rVV10 relaxation, 4 runs (128 atoms): 96 to 840 s each on 8 vCPUs (AMD EPYC, Intel Xeon).", "run in the DFT code that needed more memory, 2 runs: 67 to 68 s each on 8 vCPUs (AMD EPYC).", "r²SCAN+rVV10 single point, 2 runs (128 atoms): 79 to 151 s each on 16 vCPUs (AMD EPYC).", "rev-vdW-DF2 and RPBE single points (128 atoms): 73 s on 8 vCPUs (AMD EPYC).", "HSE06 single point (128 atoms): 14 s on one H200.", "ωB97M-V single point (128 atoms): 23 s on one H200."]}